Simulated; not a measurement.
{"formula": "K6BaBr8", "space_group": "Fm-3m", "property": "spin–orbit splittings at the band edges", "method": {"name": "r²SCAN with spin–orbit coupling", "program": "dft", "known_error": "In our tests on 11 semiconductors with no atom heavier than tellurium, r²SCAN's split-off energies were typically 5% under the measured ones (in Carrier and Wei, arXiv:cond-mat/0403409), while its gaps are usually too narrow, and its spin splittings have had only one test against measurement (Sakano et al., arXiv:1205.3005)."}, "notes": ["The bands, and so the gap, were made self-consistent with spin–orbit coupling, with no atom moved.", "The crystal has an inversion, which with time reversal keeps every level twofold, so no band's spins are split.", "The remaining notes are on the crystal's structure and ground state.", "The gap of a halide in r²SCAN+rVV10 is typically 25 to 35% too narrow, by our tests."], "structure": {"cell": {"a": 13.147}, "sites": [["K", "24d", 0, 0.25, 0.25], ["Ba", "4a", 0, 0, 0], ["Br", "8c", 0.25, 0.25, 0.25], ["Br", "24e", 0.2422, 0, 0]], "relaxed_in": "r²SCAN+rVV10", "starting_structure": "a calculated one from the Alexandria database"}, "values": {"r²SCAN_gap_without_the_coupling_eV": 5.24, "r²SCAN_gap_with_the_coupling_eV": 5.08, "valence_top_at": "Γ", "conduction_bottom_at": "Γ", "valence_spin_splitting_meV": 0, "valence_spin_splitting_coefficient_α_eV_Å": 0, "conduction_spin_splitting_meV": 0, "conduction_spin_splitting_coefficient_α_eV_Å": 0}, "ground_state": {"method": "r²SCAN+rVV10", "program": "dft", "energy_above_hull_meV_per_atom": 39, "magnetic_order": "none"}, "notes_on_the_results": {"notes": ["Without the coupling, the valence edge at Γ is a threefold level. With it, the second pair of levels there lies under 1 meV lower than the first, and the third 224 meV lower. The closest fit to one threefold level has a split-off energy of 224 meV. That doesn't count as a value, since without the coupling another level lies only 196 meV beyond it, and may be among those pairs.", "Without the coupling, the conduction edge isn't a threefold level that lies clear of the other bands, so it gets no split-off energy."]}, "run_times": {"this_property": ["r²SCAN single point, 2 runs (15 atoms): 4 s (16 k-points) and 11 s (4×4×4 k-mesh) on 4 vCPUs (Intel Xeon).", "r²SCAN single point with band energies, 2 runs (15 atoms, 16 k-points): 7 s (bands at 2 k-points) and 16 s (bands at 22 k-points) on 4 vCPUs (Intel Xeon).", "r²SCAN+SOC single point with band energies (15 atoms, 16 k-points, with a search for the band edges over many further k-points): 9 s on 16 vCPUs (Intel Xeon).", "Together these used 4.9 vCPU-minutes."]}}